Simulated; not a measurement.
{"formula": "SnTaO3", "space_group": "C2", "property": "point defect", "of": {"defect": "S on O's site", "site": ["O", "4c", 0.1517, 0.6284, 0.3395]}, "method": {"name": "r²SCAN supercell at one k-point, searched from several starting structures in PBEsol, corrected for its size, and set against HSE06's band edges", "program": "VASP 6.6.1, with our DFT code for the band edges and the permittivity, and pydefect 0.10.1 for the correction", "known_error": "This sort of defect wasn't checked systematically, but donors' levels deeper than 0.1 eV were 0.4 eV from measured ones on average, and anion vacancies' 0.6 eV; formation energies were 0.5 eV off for Schottky and Frenkel pairs, nearly all in halides, and a like calculation of neutral oxygen vacancies was 0.8 eV off; those tests had no host whose gap r²SCAN closes."}, "notes": ["The values leave out spin–orbit coupling."], "caution": "Some of these results are doubtful; see the notes after them.", "structure": {"cell": {"a": 5.303, "b": 9.185, "c": 7.049, "beta": 103.35}, "sites": [["Sn", "2a", 0, 0, 0], ["Sn", "2a", 0, 0.3326, 0], ["Ta", "2b", 0, 0.1632, 0.5], ["Ta", "2b", 0, 0.5016, 0.5], ["O", "4c", 0.0486, 0.3298, 0.3336], ["O", "4c", 0.1436, 0.0267, 0.3299], ["O", "4c", 0.1517, 0.6284, 0.3395]], "relaxed_in": "r²SCAN", "starting_structure": "a calculated one from the Alexandria database"}, "values": {"stable_charges": [2, 1, 0], "transition_levels": [{"charges": "+2/+1", "above_valence_band_eV": 0.06, "below_conduction_band_eV": 0.0, "kind": "shallow donor"}, {"charges": "+1/0", "above_valence_band_eV": 0.06, "below_conduction_band_eV": 0.0, "kind": "shallow donor"}], "formation_energy_with_fermi_level_at_valence_band_top_eV": {"+2": -0.04, "+1": 0.02, "0": 0.08}, "formation_energy_with_fermi_level_in_mid_gap_eV": 0.03, "growth_for_these_energies": {"favours_the_defect": "most", "chemical_potentials_from_elements_at_0_K_eV": {"S": -0.97, "O": -3.06}, "in_equilibrium_with": ["the phases into which the crystal would decompose, in its place", "solid SnTa₂O₆ from the Materials Project", "solid Ta₂O₅ (structure by analogy)", "solid SnS from the Materials Project"]}}, "ground_state": {"method": "r²SCAN", "program": "our DFT code", "energy_above_hull_meV_per_atom": 108, "magnetic_order": "none"}, "notes_on_the_results": {"notes": ["Charges from +2 to −2 were calculated, in a supercell of 60 atoms whose images lie 9.7 Å apart. There, at one mean-value k-point, away from Γ, VASP relaxed 18 defect structures with PBEsol, and then, with r²SCAN, the best at each charge that the defect held. A relaxation stops, often at its first step in the second functional, once it is predicted to gain under 4 meV more in the first or 8 meV in the second, and that gain is counted. One that runs out of steps may have up to 50 meV left. The size correction (after Kumagai and Oba) uses a static permittivity of 34 to 53 by axis, from our DFT code's perturbation theory with r²SCAN. That functional gives this crystal next to no gap, so the permittivity is a rough one, from a coarse k-mesh that avoids the points of high symmetry. Of three sites it is on the one that is lowest at a charge of 0, by 0.73 and 0.74 eV in PBEsol. Its other charges were started only there, and on another site its levels may differ.", "Aligned by the mean electrostatic potential, HSE06's valence-band top lies 0.12 eV below r²SCAN's, and its conduction-band bottom 0.08 eV below r²SCAN's, whose gap is 0.02 eV with the supercell's settings. Since its bands meet or nearly do, r²SCAN's edges needn't be the same states as HSE06's, so whatever rests on them is rough. Unless it is said below, a deep level stays put while those edges move, so its depth changes by that edge's shift.", "The level (+2/+1) is shallow: no deeper state of its electron was found by a search that began in PBEsol, and a hydrogen-like model with a calculated band mass of 0.11 free-electron masses binds it by under 0.01 eV. The level (+1/0) is shallow: no deeper state of its electron was found by a search that began in PBEsol, and a hydrogen-like model with a calculated band mass of 0.11 free-electron masses binds it by under 0.01 eV.", "At a charge of +2, it has 2 Ta at 2.52 to 2.57 Å, 1 Sn at 2.60 Å and 4 O at 2.95 to 3.06 Å, where O had 2 Ta at 1.92 to 1.96 Å and 4 O at 2.51 to 2.84 Å, and lies 0.7 Å off the site, and one Sn atom has moved 1.0 Å towards the defect's site.", "At a charge of 0 it or the atoms near it can rearrange, but the best such structure that was found misses being stable by 0.75 eV where it comes nearest: it has 2 Ta at 2.41 to 2.46 Å, where O had 2 Ta at 1.92 to 1.96 Å, and lies 0.6 Å off the site.", "These energies put the crystal 108 meV per atom above its competing phases of other formulas, so it is taken as level with them, which narrows the chemical potentials' range or fixes them.", "No search was made for a distortion that traps its electron on the host's atoms, and one so light is taken to stay free.", "O₂ is taken as no richer than at 1000 K and 1 bar, and all else is at 0 K. With the Fermi level less than 0.02 eV above the valence-band top its energy is below zero, so it would form until it had pushed the Fermi level back. No growth is in equilibrium with so unstable a crystal. Its own atoms' chemical potentials are on average 0.11 eV higher than those that are used, and one element's may be many times that, which would shift the formation energies, but not the levels. The supercell's shape and volume were held, and the strain around this S reaches its images, so the formation energies may be too high or too low.", "The level (+2/+1) lies so near the valence-band top that the charge +2 may not be stable. The level (+1/0) lies so near the valence-band top that the charge +1 may not be stable. An electron that might trap itself beside it wasn't sought. With so narrow a gap in r²SCAN the bands are far from parabolic, so the band mass is rough, and so is a shallow level's depth. Only the nearest neighbours are listed, so longer bonds may be left out.", "The remaining notes are on the crystal's structure and ground state.", "The ground state's bands, in r²SCAN, touch or overlap only slightly, and that functional can close a real gap."]}, "run_times": {"this_property": ["Our DFT code, r²SCAN single point (10 atoms, 75 k-points): 5 s on 4 vCPUs (AMD EPYC 9R45).", "Our DFT code, HSE06 single point with band energies, 6 runs (10 atoms, 80 k-points): from 72 s (bands at 1 k-point) to 3.9 min (bands at 10 k-points) on 16 vCPUs, summing to 16 min.", "Our DFT code, HSE06 single point (10 atoms, 80 k-points): 64 s on 16 vCPUs (AMD EPYC).", "Our DFT code, r²SCAN single point with band energies (10 atoms, 147 k-points, bands at 4 k-points): 10 s on 4 vCPUs (AMD EPYC).", "Our DFT code, r²SCAN DFPT permittivity and Born charges with their ground state (10 atoms, 45 k-points): 6.4 min on 4 vCPUs (Intel Xeon 6975P-C).", "Our DFT code, r²SCAN DFPT Γ-point phonons with their ground state (10 atoms, 45 k-points): 38 min on 4 vCPUs (Intel Xeon Platinum 8488C).", "pydefect, finite-size charge corrections, 15 runs: 2 to 4 s each on 4 vCPUs (Intel Xeon), summing to 46 s.", "Its runs, timed or not, include those on the perfect crystal, and any on an element, but not those behind its hull of competing phases."]}}